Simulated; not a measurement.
{"material": "amorphous SiO₂/largely crystalline HfO₂ with an oxide layer of 75% Dy and 25% Ge", "family": "dipole layers between amorphous silica and largely crystalline hafnia", "design": {"dopant": "Ge", "codopant": "Dy", "share": 75}, "added_cations_1e14_per_cm2": {"Dy": 5.44, "Ge": 1.81}, "method": "Learned potentials made this structure. NEP89 quenched the two films, and PET-MAD relaxed them, and then, with every mass set to 25 u, melted the middle of the stack at 5000 K, held it at 3200 K for 4.5 ps, cooled it to 1400 K in 9 ps and then to 100 K, and relaxed it. r²SCAN in our DFT code at 500 eV (PAW, Γ point, dipole correction) then relaxed it for up to 12 steps, towards 0.12 eV/Å. Atoms tagged 0 stayed where the potentials put them, and those tagged 2 moved as one body. The undoped stacks' and crystalline oxides' values were calculated beforehand in our DFT code, with the same PAW files. A threshold shift is the vacuum step of a blank, which is the same stack with a layer of HfO₂, less this stack's. The learned potential is poor for open 4f shells, so it melted Y in place of Dy, and only the DFT relaxation tells the two apart. There Dy is trivalent, with its 4f electrons held in the core, so their levels are left out of the gap.", "check_against_measurements": "This method missed its check: for six elements, differences between mean shifts were 0.32 V off, where 0.25 was allowed and predicting no change gives 0.44. That supports a large change's direction, and not its size. The other quantities are unchecked. Measured with Dy alone, in other stacks: about −0.25 V from a 1 nm cap, of which an unknown share reached the interface (Van Elshocht et al., Journal of Vacuum Science and Technology B 27, 209, 2009). No measured shift was compared for Ge.", "limits": "There is no silicon channel, gate metal or fixed charge, and the layer was put at the interface by hand. The potentials have no explicit long-range electrostatics. PET-MAD's energies favour large dipoles more than r²SCAN's do, so it probably exaggerates differences between layers. The slab's free faces can set its gap. The melt's height is fixed by an assumed volume for each oxide, which the added thickness mostly repeats.", "note": "This is one small glass. Its step scatters from glass to glass by 0.6 to 1.2 V, depending on the layer, so only the mean of many is a prediction. A state's shares are as our DFT code divides it among the atoms, and another division would give other shares.", "caution": "Some of these results are doubtful; see the notes after them.", "zero_of_the_shifts": "The blank only adds HfO₂ to HfO₂, which should shift nothing, yet its vacuum step lies 0.26 ± 0.05 V from that of the stack with no layer, for an unknown cause. So the zero of these shifts is unsure by about that much, and those from the blank were mostly more negative than the measured ones.", "threshold_shift_of_all_cells_V": {"mean": -0.312, "standard_error": 0.073, "cells": 125, "mean_from_the_stack_with_no_layer": -0.043}, "r2SCAN": {"vacuum_step_hafnia_less_silica_eV": -1.795, "slab_gap_eV": 3.843, "highest_filled_state_shares": {"Si": 0.02, "O": 0.95, "Hf": 0.0, "Dy": 0.03, "Ge": 0.0}, "lowest_empty_state_shares": {"Si": 0.0, "O": 0.41, "Hf": 0.59, "Dy": 0.0, "Ge": 0.0}, "threshold_shift_V": 0.168, "largest_force_left_eV_per_angstrom": 0.076, "dopants": {"Dy": {"effective_coordination_number": 4.98, "oxygen_bond_angstrom": 2.232, "share_of_its_oxygens_on_Si": 0.38, "share_of_its_oxygens_on_Hf": 0.65}, "Ge": {"effective_coordination_number": 3.99, "oxygen_bond_angstrom": 1.767, "share_of_its_oxygens_on_Si": 0.38, "share_of_its_oxygens_on_Hf": 0.38}}, "Si_O_Si_bridges": 40, "oxygens_on_one_Si": 16, "O_O_bonds": 0}, "structure_from_the_learned_potentials": {"cell_angstrom": [10.5, 10.5, 29.0], "elements": "Si Si O O Si O O Si O Si Si Si O O O O Si Si O O O O Si O O O O O Si O Si O O O O O Si O Si O Si O O O O O O O O O Si O Si Si Si Si O Si O O O O O Si Si O O O O O O Si O O O O O O Hf O O O O O Hf O O Hf O Hf O O Hf O O O Hf Hf O Hf Hf O O Hf O O O O Hf Hf O Hf Hf Hf O O O O Hf O O O O O O O Hf O Hf Hf O O Hf O O O O Hf Hf Hf O Hf O O Dy O O O O O O Ge Dy Dy Dy Dy O O Dy O O O Ge O O", "tags": "100111101110010111010010101001011010100111000111111010001110000100111010112212212112222221111121121222211212222121211112221111112122212121211122111111111111111111111", "positions_angstrom": [[8.071, 2.677, 14.164], [10.06, 7.42, 6.206], [2.42, 7.739, 7.344], [3.764, 8.143, 9.659], [9.159, 9.676, 16.415], [0.726, 3.402, 9.436], [7.711, 3.349, 10.443], [6.4, 3.985, 6.752], [5.758, 0.139, 10.794], [4.042, 0.959, 14.736], [8.503, 2.204, 11.229], [7.18, 6.887, 5.899], [9.618, 8.591, 7.257], [4.57, 0.852, 13.203], [2.889, 2.609, 8.268], [0.934, 9.555, 10.101], [1.105, 2.635, 10.839], [7.572, 4.649, 9.51], [6.654, 5.325, 5.809], [1.882, 3.417, 11.972], [2.307, 5.9, 5.548], [6.117, 7.909, 5.169], [5.008, 5.06, 10.956], [0.992, 3.598, 6.742], [4.089, 4.194, 9.947], [8.722, 7.001, 5.34], [10.218, 7.413, 10.427], [6.251, 1.048, 8.316], [8.091, 9.01, 7.622], [2.659, 4.925, 19.609], [3.432, 8.661, 8.194], [4.31, 8.95, 12.154], [1.739, 5.98, 14.157], [0.709, 1.144, 8.19], [8.876, 5.506, 9.785], [4.889, 4.062, 7.322], [9.235, 6.328, 11.139], [2.571, 5.163, 8.023], [4.986, 8.916, 5.794], [2.103, 7.719, 11.62], [1.624, 0.238, 9.218], [0.047, 8.515, 12.75], [0.806, 8.001, 5.302], [0.138, 6.085, 6.966], [6.625, 2.439, 6.171], [9.615, 2.993, 14.553], [8.212, 0.908, 10.337], [7.297, 4.126, 14.384], [1.942, 1.281, 10.438], [6.268, 5.453, 10.035], [3.655, 7.824, 11.216], [2.778, 10.134, 8.187], [0.69, 8.385, 11.196], [1.266, 2.675, 8.077], [3.678, 4.028, 8.388], [6.469, 0.862, 6.691], [4.282, 6.387, 11.522], [5.375, 10.191, 12.329], [7.823, 2.096, 12.69], [7.447, 4.266, 7.951], [7.717, 10.283, 6.635], [4.834, 8.659, 7.4], [3.55, 8.438, 5.107], [6.897, 0.267, 9.635], [1.484, 5.181, 6.797], [7.299, 7.582, 7.385], [5.398, 4.278, 12.336], [7.581, 9.394, 9.102], [10.098, 2.362, 11.503], [5.354, 0.035, 5.766], [6.602, 9.695, 13.203], [2.321, 7.546, 5.729], [1.754, 10.13, 17.776], [4.175, 9.987, 15.536], [3.685, 4.398, 23.842], [6.13, 7.892, 23.889], [7.199, 0.682, 20.229], [6.45, 6.14, 22.077], [7.567, 0.892, 22.357], [5.857, 6.701, 14.064], [3.729, 6.137, 21.881], [1.924, 1.041, 20.304], [3.037, 3.539, 17.253], [8.984, 9.64, 21.88], [7.567, 4.391, 22.363], [8.938, 7.892, 23.838], [3.684, 0.893, 23.832], [2.318, 7.889, 22.359], [6.125, 0.888, 23.882], [9.418, 6.429, 17.083], [8.946, 6.112, 19.1], [1.982, 8.386, 14.743], [1.358, 9.619, 19.69], [7.081, 4.485, 20.23], [8.931, 0.894, 23.834], [3.34, 7.014, 17.09], [1.872, 10.042, 15.812], [10.232, 6.14, 23.466], [2.227, 7.793, 20.201], [2.318, 4.391, 22.363], [4.983, 9.638, 23.461], [6.449, 2.642, 22.075], [1.204, 9.641, 22.079], [6.884, 2.662, 19.448], [5.177, 7.5, 19.674], [6.129, 4.387, 23.893], [7.45, 6.387, 17.18], [8.977, 2.645, 21.881], [4.981, 6.139, 23.469], [2.315, 0.892, 22.362], [3.728, 2.648, 21.883], [0.127, 6.388, 20.092], [7.57, 7.89, 22.363], [5.544, 9.469, 19.923], [1.199, 6.14, 22.072], [8.838, 2.562, 19.09], [10.132, 0.31, 19.774], [7.5, 8.078, 20.223], [8.61, 9.588, 19.308], [8.936, 4.398, 23.839], [3.731, 9.638, 21.877], [1.198, 2.641, 22.072], [8.661, 0.371, 17.431], [5.048, 2.314, 18.658], [0.31, 4.306, 20.011], [10.2, 4.555, 16.82], [0.003, 2.302, 20.103], [10.246, 8.372, 19.969], [10.23, 9.64, 23.468], [1.382, 4.356, 18.081], [0.88, 7.888, 23.889], [0.874, 0.892, 23.89], [4.98, 2.641, 23.468], [3.91, 10.136, 19.196], [0.878, 4.388, 23.889], [7.023, 3.241, 17.467], [3.687, 7.891, 23.831], [3.544, 6.566, 18.973], [10.229, 2.641, 23.466], [5.051, 3.718, 16.984], [5.165, 5.289, 18.3], [6.867, 6.246, 19.102], [6.454, 9.639, 22.069], [8.977, 6.142, 21.881], [3.064, 1.527, 18.483], [6.603, 9.596, 18.27], [2.44, 1.231, 14.922], [0.846, 2.401, 18.238], [9.746, 7.128, 15.04], [7.653, 1.644, 15.319], [7.984, 7.018, 11.854], [5.844, 4.947, 13.895], [0.62, 4.162, 13.456], [7.691, 7.938, 13.704], [9.112, 2.57, 16.882], [6.394, 0.139, 16.316], [4.638, 4.737, 15.19], [7.885, 9.232, 15.547], [3.706, 6.889, 15.067], [10.422, 10.171, 15.556], [4.928, 1.911, 15.722], [10.046, 5.506, 12.287], [0.667, 7.393, 14.026], [0.842, 6.388, 18.202], [9.46, 8.538, 17.554]]}, "structure_after_r2SCAN": {"cell_angstrom": [10.5, 10.5, 29.0], "elements": "Si Si O O Si O O Si O Si Si Si O O O O Si Si O O O O Si O O O O O Si O Si O O O O O Si O Si O Si O O O O O O O O O Si O Si Si Si Si O Si O O O O O Si Si O O O O O O Si O O O O O O Hf O O O O O Hf O O Hf O Hf O O Hf O O O Hf Hf O Hf Hf O O Hf O O O O Hf Hf O Hf Hf Hf O O O O Hf O O O O O O O Hf O Hf Hf O O Hf O O O O Hf Hf Hf O Hf O O Dy O O O O O O Ge Dy Dy Dy Dy O O Dy O O O Ge O O", "tags": "100111101110010111010010101001011010100111000111111010001110000100111010112212212112222221111121121222211212222121211112221111112122212121211122111111111111111111111", "positions_angstrom": [[8.154, 2.798, 14.038], [10.06, 7.42, 6.206], [2.42, 7.739, 7.344], [3.799, 8.182, 9.66], [9.346, 9.9, 16.162], [0.75, 3.411, 9.432], [7.687, 3.367, 10.441], [6.4, 3.985, 6.752], [5.775, 0.118, 10.768], [4.1, 1.278, 14.566], [8.518, 2.212, 11.175], [7.18, 6.887, 5.899], [9.618, 8.591, 7.257], [4.593, 1.048, 13.033], [2.889, 2.609, 8.268], [0.913, 9.575, 10.03], [1.117, 2.634, 10.832], [7.588, 4.663, 9.496], [6.654, 5.325, 5.809], [1.908, 3.422, 11.948], [2.307, 5.9, 5.548], [6.117, 7.909, 5.169], [5.044, 5.124, 10.903], [0.992, 3.598, 6.742], [4.108, 4.237, 9.934], [8.722, 7.001, 5.34], [10.326, 7.354, 10.301], [6.251, 1.048, 8.316], [8.091, 9.01, 7.622], [2.734, 5.285, 19.511], [3.432, 8.661, 8.194], [4.283, 9.019, 12.18], [1.883, 6.136, 14.067], [0.709, 1.144, 8.19], [8.941, 5.449, 9.742], [4.889, 4.062, 7.322], [9.343, 6.299, 11.06], [2.571, 5.163, 8.023], [4.986, 8.916, 5.794], [2.121, 7.762, 11.589], [1.638, 0.256, 9.201], [0.047, 8.579, 12.61], [0.806, 8.001, 5.302], [0.138, 6.085, 6.966], [6.625, 2.439, 6.171], [9.709, 3.075, 14.382], [8.222, 0.919, 10.282], [7.458, 4.289, 14.189], [1.962, 1.28, 10.432], [6.301, 5.522, 9.98], [3.678, 7.881, 11.212], [2.778, 10.134, 8.187], [0.709, 8.394, 11.09], [1.266, 2.675, 8.077], [3.678, 4.028, 8.388], [6.469, 0.862, 6.691], [4.325, 6.449, 11.509], [5.352, 10.274, 12.307], [7.845, 2.084, 12.637], [7.447, 4.266, 7.951], [7.717, 10.283, 6.635], [4.834, 8.659, 7.4], [3.55, 8.438, 5.107], [6.905, 0.263, 9.614], [1.484, 5.181, 6.797], [7.299, 7.582, 7.385], [5.465, 4.357, 12.275], [7.58, 9.381, 9.101], [10.108, 2.332, 11.433], [5.354, 0.035, 5.766], [6.524, 9.794, 13.274], [2.321, 7.546, 5.729], [1.897, 10.402, 17.464], [4.2, 10.286, 15.344], [4.006, 4.708, 23.548], [6.452, 8.203, 23.596], [7.443, 0.944, 19.953], [6.771, 6.451, 21.784], [7.888, 1.203, 22.063], [6.041, 6.874, 13.895], [4.051, 6.448, 21.587], [2.236, 1.356, 19.989], [3.284, 3.874, 17.138], [9.305, 9.95, 21.587], [7.889, 4.702, 22.07], [9.259, 8.203, 23.544], [4.005, 1.204, 23.539], [2.64, 8.2, 22.065], [6.447, 1.198, 23.588], [9.592, 6.648, 16.868], [9.195, 6.432, 18.878], [2.095, 8.566, 14.558], [1.67, 9.906, 19.407], [7.397, 4.761, 19.992], [9.253, 1.205, 23.54], [3.626, 7.213, 16.901], [1.967, 10.293, 15.522], [10.553, 6.451, 23.172], [2.508, 8.078, 19.929], [2.64, 4.702, 22.07], [5.305, 9.949, 23.167], [6.77, 2.953, 21.781], [1.525, 9.952, 21.785], [7.115, 2.938, 19.226], [5.443, 7.814, 19.443], [6.45, 4.698, 23.599], [7.611, 6.656, 16.982], [9.299, 2.956, 21.587], [5.302, 6.449, 23.175], [2.637, 1.203, 22.068], [4.05, 2.959, 21.589], [0.453, 6.67, 19.811], [7.892, 8.2, 22.069], [5.777, 9.79, 19.624], [1.521, 6.45, 21.778], [9.053, 2.75, 18.879], [10.432, 0.583, 19.515], [7.77, 8.4, 19.944], [8.91, 9.87, 19.036], [9.257, 4.708, 23.545], [4.053, 9.948, 21.583], [1.52, 2.951, 21.778], [8.957, 0.592, 17.205], [5.293, 2.524, 18.402], [0.434, 4.572, 19.647], [10.416, 4.778, 16.53], [0.278, 2.568, 19.822], [10.545, 8.65, 19.673], [10.552, 9.95, 23.174], [1.564, 4.632, 17.826], [1.202, 8.199, 23.595], [1.196, 1.203, 23.597], [5.302, 2.951, 23.174], [4.077, 10.334, 18.882], [1.2, 4.699, 23.595], [7.276, 3.615, 17.292], [4.009, 8.202, 23.538], [3.844, 6.792, 18.792], [10.551, 2.952, 23.172], [5.302, 3.994, 16.838], [5.395, 5.495, 18.236], [7.136, 6.538, 18.918], [6.776, 9.95, 21.776], [9.299, 6.453, 21.587], [3.288, 1.746, 18.067], [6.798, 9.888, 17.965], [2.504, 1.574, 14.746], [1.064, 2.658, 17.935], [9.856, 7.28, 14.848], [7.706, 1.857, 15.253], [8.1, 7.026, 11.749], [6.004, 5.124, 13.75], [0.783, 4.28, 13.47], [7.857, 8.092, 13.534], [9.293, 2.792, 16.694], [6.46, 0.232, 15.976], [4.811, 4.968, 15.056], [8.065, 9.428, 15.331], [3.859, 7.084, 14.858], [10.54, 10.38, 15.205], [5.01, 2.173, 15.563], [10.176, 5.522, 12.213], [0.801, 7.535, 13.882], [1.043, 6.655, 17.888], [9.684, 8.754, 17.277]]}, "notes_on_the_results": {"known_limit": "Where our DFT code holds a lanthanide's 4f shell in the core, it uses pslibrary's PAW files with an added f projector. That projector was set by agreement with VASP, so a repeat in VASP isn't wholly independent. "}, "run_times": ["melt and quench of 2 cells with the learned potential PET-MAD, 64 runs (165 atoms): 2,456 to 5,057 s each on 4 vCPUs (AMD EPYC, Intel Xeon).", "r²SCAN relaxation in our DFT code, 128 runs (165 atoms): 150 to 1,393 s each on 16 vCPUs (AMD EPYC, Intel Xeon).", "HSE06 single point in our DFT code, 3 runs (165 atoms): 461 to 1,679 s each on 16 vCPUs (AMD EPYC, Intel Xeon)."]}